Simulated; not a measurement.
{"formula": "Ti4CoGa3", "space_group": "P4/mmm", "property": "orbital make-up of the electronic states", "method": {"name": "r²SCAN, with Löwdin's projections of the states", "program": "our DFT code", "known_error": "In our tests on 61 crystals, our DFT code and VASP agreed within 0.05 eV on a centre and 1 point on a share nine times in ten, but another choice of orbitals often changes a share by 10 to 60% of itself, and typically moves a centre by 0.1 eV, or by 0.3 for an early metal's d and 0.7 for a metal's p."}, "notes": ["Our DFT code projects the states on free atoms' orbitals, made orthogonal by Löwdin's method, and our own script averages over energy, so counts and shares are approximate.", "A shell's centre is the mean energy of the middle 80% of its filled states, over all its element's atoms, and its marks are the means around their 10% and 90% points. Its count includes its share of the bonds, so a formally empty shell has one too.", "Energies are from the Fermi level, and states are counted down to −12 eV, or −17 for Ti 3d, Ga 4s and Ga 4p. A shell may have gaps between its marks, so its centre is a mean and needn't be a level. Weight in a distant band can pull a mark far out, and the centre too.", "Densities of states are of both spins, and are converged to about 5%, except beside narrow peaks and in dips. Those at the Fermi level are averaged over about 0.1 eV, so beside a steep edge they take in its tail.", "The rest of the states lies in shells that aren't named, such as most elements' outer s, or in no orbital, as between the atoms. Most metals' empty p shells aren't projected on, so their neighbours' counts and shares take in part of that weight.", "The remaining notes are on the crystal's structure and ground state.", "r²SCAN puts the magnetic metals Cr, Fe and Co too low in energy beside many of their compounds, so one that has been made can seem unstable, most of all where that element is among its competing phases.", "r²SCAN can give a metal moments that are too large, or that the real one lacks, and can choose the wrong order."], "caution": "The crystal's structure or ground state is in some doubt; see the notes after the results.", "values": {"filled_shells": {"Ti 3d": {"electrons_per_atom": 3.0, "centre_eV": -1.63, "lower_mark_eV": -4.4, "upper_mark_eV": -0.2}, "Co 3d": {"electrons_per_atom": 7.8, "centre_eV": -2.34, "lower_mark_eV": -3.6, "upper_mark_eV": -1.0}, "Ga 4s": {"electrons_per_atom": 1.1, "centre_eV": -6.94, "lower_mark_eV": -9.5, "upper_mark_eV": -3.4}, "Ga 4p": {"electrons_per_atom": 2.4, "centre_eV": -3.18, "lower_mark_eV": -7.5, "upper_mark_eV": -0.9}}, "states_at_the_fermi_level_per_eV_per_atom": 0.64, "mean_states_per_eV_per_atom_in_ranges_from_the_fermi_level": {"−1.5 to 0 eV": 0.77, "−0.3 to 0 eV": 0.93, "0 to 0.3 eV": 0.53, "0 to 1.5 eV": 0.73}, "shares_at_the_fermi_level_percent": {"Ti 3d": 78, "Ga 4p": 7, "Co 3d": 7, "Ga 4s": 1, "the rest": 7}, "states_at_the_fermi_level_per_eV_per_atom_of_its_element": {"Ti 3d": 0.99, "Co 3d": 0.35, "Ga 4s": 0.009, "Ga 4p": 0.13}}, "structure": {"cell": {"a": 2.827, "c": 14.941}, "sites": [["Ti", "2g", 0, 0, 0.1075], ["Ti", "2g", 0, 0, 0.3684], ["Co", "1c", 0.5, 0.5, 0], ["Ga", "1d", 0.5, 0.5, 0.5], ["Ga", "2h", 0.5, 0.5, 0.239]], "relaxed_in": "r²SCAN", "starting_structure": "a calculated one from the Alexandria database"}, "ground_state": {"method": "r²SCAN", "program": "our DFT code", "energy_above_hull_meV_per_atom": 61, "magnetic_order": "antiferromagnetic", "kind_of_order_is_decided_in_this_method": false}, "notes_on_the_results": {"notes": ["Within 1.5 eV of the Fermi level the density of states, per eV and atom and averaged over about 0.1 eV, is highest (1.16) at +0.80 eV. Within 1.5 eV of the Fermi level it is lowest (0.50) at +0.15 eV.", "The remaining notes are on the crystal's structure and ground state.", "The magnetic order is undecided, since the lowest states are too close to rank with confidence."]}, "run_times": {"this_property": ["Our DFT code, r²SCAN single point with density of states, 2 runs (16 atoms, 1,587-point k-mesh for the density of states, spin-polarised): 1.9 min (507 k-points) and 2.9 min (1,083 k-points) on 16 vCPUs (AMD EPYC)."]}}